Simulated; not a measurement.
{"conductor": "CuAl2 (θ phase)", "grain_boundary": "asymmetric 52° boundary (-8 -3 1)/(4 1 1)", "series": ["Asymmetric high-angle grain boundaries in CuAl2 (θ phase)"], "method_of_the_energies": "Plane-wave PAW DFT in our DFT code, at 0 K, without vibrations or spin–orbit coupling. The periodic cell has 270 atoms, and two boundaries about 16 Å apart, which an inversion makes alike. r²SCAN relaxed its atoms (to 0.015 eV/Å, on a coarser mesh, and without the program's test for saddles) and its third vector. The energies are single points on a mesh of 76 k-points in the whole zone, in 2 layers along the normal, with a Gaussian smearing of 0.15 eV extrapolated to none, and with the search for lower electronic states on. Those in PBEsol and RPBE are on r²SCAN's structures, scaled evenly to each method's own bulk volume. The plane waves fade out smoothly around 450 eV in r²SCAN, 450 eV in PBEsol and 450 eV in RPBE. The boundary's energy is the excess over the perfect crystal, strained as each grain is, on the same k-points in the plane, so that much of their error cancels.", "method_of_the_resistance": "Landauer transmission at zero bias between two semi-infinite perfect crystals, from plane-wave PAW DFT in our DFT code, in r²SCAN, PBEsol and LAK (the meta-GGA of Lebeda, Aschebrock and Kümmel), all on one structure. The junction's potential comes from a slab of 392 atoms, with about 15 Å or more of each crystal, k-points that span 38 Å or more, a Gaussian smearing of 0.1 eV and no search for lower electronic states. Each crystal's potential comes from a bulk run of its own. The plane waves fade out smoothly around 450 eV in r²SCAN, 360 eV in PBEsol and 570 eV in LAK. The conductance per area, G, is averaged over the electrons' energies at 300 K, with the atoms at rest, and is summed over 42 inequivalent k-points in r²SCAN, on a fixed mesh of 10×8. With G₁ and G₂ the perfect crystals' ballistic conductances, the specific resistance is 1/G − (1/G₁ + 1/G₂)/2, a formula that takes the arriving electrons' directions to be randomised. 1 fΩ m² is 10⁻¹⁵ Ω m². The junction is one boundary of the periodic cell, cut midway to the next on each side, and not relaxed again. The program's second, refined self-consistent run was left out.", "structure_found_by": "Learned potentials only proposed the structures. 4 independent searches, and one more from their best, made 13,809 trials on the learned NEP89 and PET-MAD-XS, many with annealing, that varied the grains' slide and the boundary's number of atoms, and exchanged unlike atoms, at the crystal's own composition. The learned PET-MAD ranked the best, and another learned potential annealed the lowest again. r²SCAN relaxed 16 candidates, and this is the lowest that ended soundly, as the relaxation's mesh ranked them. No larger repeat was tried, and the search kept the boundary to a layer about 10 Å thick.", "tests": "These tests began from our usual meshes, which have a single layer of k-points along the normal. We tested one randomly drawn high-angle boundary in each of nine conductors, in r²SCAN. Grains about 1.7 times as thick changed the energy by at most 3%. Outside MoSi2, they changed the resistance by 4% in Cu and by under 2% in the rest. In six, 18 Å of each crystal in place of 11, and a finer sum over k-points, each changed the resistance by under 1%. MoSi2's changed by 7% with a longer slab and by 2% with a finer sum. Searches twice as long, from other seeds, changed the energy by at most 1.9% for eight boundaries in elemental metals and eight in compounds, but two of their resistances by 5 and 9%. For one boundary each in CoAl, RhAl, IrAl, NiSi and NiSi2, 22 Å of each crystal in place of 15 changed the resistance by at most 0.4%, though a crystal's potential had strayed by up to 0.5 eV. On 15 ordered grain boundaries in 11 conductors, 25 Å of each crystal in the slab changed the resistance by at most 0.5%. As a second code, SIESTA with TBtrans repeated 21 of our smaller general boundaries and faults in PBEsol, on the same structures and by the same formula. Of those, 9 had guests, and all were drawn at random. Our DFT code's whole resistance differed from SIESTA's by a median 0.9%, and by at most 19%.", "lab_check": "We found no usable measurement of the resistance of a boundary or fault in such a compound. On elemental metals' clean boundaries this method missed its lab check, as in earlier studies, since real polycrystals resisted up to several times as much. These energies haven't been compared with measurements.", "geometry": {"chosen": "At random, from the boundaries with unlike planes on the two sides that fit a small periodic cell, are turned by over 15° and lie over 10° from a symmetric one. It stands for a general boundary, but isn't a draw from a real film's.", "lower grain": {"plane": "(-8 -3 1)", "along_x": "[1 -3 -1]"}, "upper grain": {"plane": "(4 1 1)", "along_x": "[1 -3 -1]"}, "disorientation_deg": 52, "that_smallest_equivalent_rotation's_axis_from_the_boundary's_normal_deg": 55, "largest_strain_of_either_grain_in_the_plane_percent": 0.78, "r²SCAN_lattice_constants_A": [6.001, 6.001, 4.8]}, "energy_J_m2": {"r²SCAN": 0.58, "PBEsol": 0.6, "RPBE": 0.5}, "resistance": {"r²SCAN": {"specific_resistance_fOhm_m2": 1.07, "conductance_per_fOhm_m2": 0.4673, "perfect_crystal's_ballistic_conductance_per_fOhm_m2": {"lower grain": 0.929, "upper grain": 0.938}, "percent_of_channels_reflected": {"lower grain": 49.7, "upper grain": 50.2}, "percent_that_must_reflect_for_want_of_a_channel_at_the_same_wavevector_of_this_cell": {"lower grain": 5.0, "upper grain": 6.0}, "change_in_the_resistance_on_every_other_k_point_percent": 1.5}, "PBEsol": {"specific_resistance_fOhm_m2": 0.999, "conductance_per_fOhm_m2": 0.4909, "perfect_crystal's_ballistic_conductance_per_fOhm_m2": {"lower grain": 0.957, "upper grain": 0.97}, "percent_of_channels_reflected": {"lower grain": 48.7, "upper grain": 49.4}, "percent_that_must_reflect_for_want_of_a_channel_at_the_same_wavevector_of_this_cell": {"lower grain": 5.0, "upper grain": 6.0}, "change_in_the_resistance_on_every_other_k_point_percent": 0.5}, "LAK": {"specific_resistance_fOhm_m2": 1.1, "conductance_per_fOhm_m2": 0.4565, "perfect_crystal's_ballistic_conductance_per_fOhm_m2": {"lower grain": 0.913, "upper grain": 0.922}, "percent_of_channels_reflected": {"lower grain": 50.0, "upper grain": 50.5}, "percent_that_must_reflect_for_want_of_a_channel_at_the_same_wavevector_of_this_cell": {"lower grain": 5.0, "upper grain": 6.0}, "change_in_the_resistance_on_every_other_k_point_percent": 0.7}}, "its_range_across_methods_as_percent_of_their_mean": 9.5, "resistivity_that_one_such_boundary_across_a_line_every_10_nm_would_add_uOhm_cm": {"r²SCAN": 10.7, "PBEsol": 9.99, "LAK": 11.0}, "resistance_over_that_of_a_wall_that_scatters_every_electron_at_random": {"r²SCAN": 1.0, "PBEsol": 0.96, "LAK": 1.0}, "copper_by_the_same_methods": {"of": "the mean of six asymmetric high-angle grain boundaries", "specific_resistance_fOhm_m2": {"r²SCAN": 0.185, "PBEsol": 0.184, "LAK": 0.19}, "this_one's_over_that": {"r²SCAN": 5.8, "PBEsol": 5.4, "LAK": 5.8}}, "another_form_of_this_boundary": {"about": "In r²SCAN, the highest form on which one of the searches ended, as the relaxation's mesh ranked them.", "energy_J_m2": 0.63, "specific_resistance_fOhm_m2": 1.1}, "the_boundary": {"about": "In r²SCAN, against the perfect crystal with as many atoms. An atom is disturbed if its dozen or so nearest neighbours lie, as a root mean square, over 0.24 Å from their places on either side, where one of the wrong element counts as missing.", "repeat's_area_A2": 124.2, "excess_volume_A3_per_A2": 0.03, "disturbed_atoms_per_nm2": 49.1, "thickness_of_their_layer_A": 8.8, "change_in_pairs_within_2.96_A_per_nm2": {"Al–Al": 18.9, "Al–Cu": -7.2, "Cu–Cu": 2.8}, "shortest_distances_A": {"Al–Al": {"here": 2.6, "in_the_bulk": 2.7}, "Al–Cu": {"here": 2.38, "in_the_bulk": 2.56}, "Cu–Cu": {"here": 2.37, "in_the_bulk": 2.4}}, "roomiest_hole's_distance_to_its_atoms_A": {"here": 2.17, "in_the_bulk": 1.85}}, "structure": {"repeat_in_the_plane_A": [[9.7878, 0.0, 0.0], [0.9199, 12.693, 0.0]], "lower_crystal": {"fills_the_heights_below_A": 0.0, "vectors_A": [[-9.7878, 0.0, 0.0], [-0.9199, -12.693, 0.0], [-1.1108, 4.5972, 0.6951]], "atoms_A": [["Cu", 7.385, 1.699, 1.212], ["Cu", 6.828, 3.996, 1.568], ["Al", 4.309, 0.026, -1.218], ["Al", 8.62, 3.472, -0.172], ["Al", 7.418, 0.811, -1.188], ["Al", 5.511, 2.687, -0.202]]}, "atoms_between_A": [["Al", 2.084, 9.21, 0.157], ["Cu", 9.961, 7.494, 0.168], ["Al", 5.193, 10.002, 0.201], ["Al", 4.398, 7.292, 0.483], ["Al", 7.507, 8.068, 0.507], ["Cu", 9.422, 9.799, 0.508], ["Cu", 8.859, 12.094, 0.868], ["Al", 9.84, 1.12, 0.87], ["Al", 3.165, 1.919, 0.893], ["Al", 3.284, 11.883, 1.188], ["Cu", 7.398, 1.707, 1.192], ["Al", 6.4, 12.656, 1.204], ["Al", 8.726, 5.727, 1.559], ["Cu", 6.834, 4.012, 1.577], ["Al", 2.058, 6.521, 1.599], ["Al", 1.263, 3.792, 1.888], ["Cu", 6.26, 6.306, 1.927], ["Al", 4.36, 4.602, 1.931], ["Al", 7.617, 10.322, 2.231], ["Cu", 5.715, 8.6, 2.245], ["Al", 0.947, 11.122, 2.283], ["Al", 9.953, 8.389, 2.565], ["Al", 3.253, 9.17, 2.594], ["Cu", 5.16, 10.893, 2.617], ["Al", 5.513, 2.228, 2.785], ["Cu", 3.661, 0.498, 2.942], ["Al", 8.704, 3.028, 3.002], ["Al", 7.96, 0.322, 3.26], ["Cu", 3.116, 2.812, 3.294], ["Al", 1.215, 1.087, 3.314], ["Al", 7.601, 7.621, 3.644], ["Cu", 2.587, 5.114, 3.686], ["Al", 4.491, 6.856, 3.691], ["Al", 6.813, 4.909, 3.977], ["Al", 9.908, 5.683, 3.988], ["Cu", 2.033, 7.411, 3.998], ["Al", 6.497, 12.221, 4.311], ["Cu", 1.488, 9.714, 4.323], ["Al", 3.373, 11.439, 4.349], ["Al", 8.806, 10.273, 4.634], ["Al", 5.673, 9.492, 4.652], ["Cu", 0.952, 12.01, 4.701], ["Al", 1.397, 3.335, 5.037], ["Al", 4.459, 4.122, 5.097], ["Al", 6.679, 2.284, 5.106], ["Cu", 9.241, 1.628, 5.148], ["Al", 3.746, 1.439, 5.338], ["Cu", 8.711, 3.932, 5.429], ["Al", 9.972, 7.974, 5.623], ["Cu", 8.063, 6.207, 5.748], ["Al", 3.343, 8.741, 5.805], ["Cu", 7.518, 8.509, 6.001], ["Al", 2.818, 6.073, 6.071], ["Al", 5.645, 6.732, 6.137], ["Al", 8.996, 12.413, 6.335], ["Cu", 6.973, 10.854, 6.402], ["Al", 1.446, 0.616, 6.468], ["Cu", 5.655, 0.492, 6.616], ["Al", 1.574, 10.624, 6.786], ["Al", 4.492, 11.336, 6.788], ["Al", 10.141, 5.503, 6.933], ["Cu", 5.139, 2.867, 7.173], ["Cu", 7.562, 2.023, 7.299], ["Al", 7.156, 4.506, 7.428], ["Al", 9.865, 2.92, 7.427], ["Al", 2.713, 3.455, 7.443], ["Al", 8.8, 9.767, 7.612], ["Al", 5.767, 9.035, 7.676], ["Cu", 3.939, 7.396, 7.9], ["Al", 1.395, 8.069, 7.988], ["Al", 8.273, 7.112, 8.106], ["Al", 3.817, 0.929, 8.144], ["Cu", 9.475, 0.76, 8.409], ["Al", 4.715, 5.021, 8.432], ["Cu", 2.285, 5.74, 8.61], ["Al", 7.896, 12.598, 8.697], ["Al", 2.643, 11.96, 9.033], ["Cu", 10.025, 11.197, 9.063], ["Al", 3.554, 9.31, 9.326], ["Al", 5.655, 11.183, 9.496], ["Al", 9.967, 4.797, 9.527], ["Al", 8.125, 2.658, 9.564], ["Cu", 3.97, 2.843, 9.64], ["Al", 1.495, 2.03, 9.652], ["Cu", 6.67, 5.862, 9.669], ["Cu", 9.461, 8.911, 9.792], ["Al", 6.937, 8.411, 10.017], ["Cu", 3.367, 0.519, 10.507], ["Al", 4.429, 6.865, 10.514], ["Al", 1.463, 7.324, 10.57], ["Cu", 8.788, 6.764, 10.611], ["Al", 5.742, 1.22, 10.654], ["Al", 2.639, 4.588, 10.8], ["Al", 8.109, 10.872, 10.803], ["Al", 9.005, 0.35, 10.899], ["Al", 5.707, 3.976, 11.047], ["Al", 1.324, 10.245, 11.133], ["Cu", 3.758, 10.949, 11.155], ["Cu", 8.195, 4.529, 11.226], ["Cu", 3.208, 8.687, 11.821], ["Al", 0.317, 2.977, 11.916], ["Cu", 7.633, 2.323, 11.927], ["Al", 5.582, 9.412, 12.021], ["Al", 6.81, 6.469, 12.172], ["Al", 1.538, 0.186, 12.197], ["Al", 3.428, 2.331, 12.212], ["Al", 8.824, 8.603, 12.298], ["Cu", 2.739, 6.438, 12.506], ["Al", 5.533, 12.169, 12.512], ["Al", 10.017, 5.754, 12.543], ["Cu", 7.073, 0.085, 12.549], ["Cu", 2.099, 4.226, 13.249], ["Cu", 7.449, 10.567, 13.257], ["Al", 4.56, 4.854, 13.305], ["Al", 9.895, 11.247, 13.328], ["Al", 1.386, 8.374, 13.577], ["Al", 5.747, 2.051, 13.58], ["Al", 3.215, 10.526, 13.614], ["Al", 7.662, 4.158, 13.678], ["Al", 4.422, 7.676, 13.891], ["Al", 8.867, 1.319, 13.909], ["Cu", 6.883, 8.332, 13.925], ["Cu", 1.537, 2.007, 13.956], ["Cu", 6.326, 6.114, 14.618], ["Cu", 1.899, 12.475, 14.653], ["Al", 8.791, 6.777, 14.711], ["Al", 3.431, 0.441, 14.713], ["Al", 5.561, 10.276, 14.952], ["Al", 10.021, 3.95, 14.972], ["Al", 2.123, 6.064, 15.014], ["Al", 7.46, 12.41, 15.022], ["Al", 8.685, 9.557, 15.261], ["Al", 3.32, 3.229, 15.28], ["Cu", 1.349, 10.239, 15.322], ["Cu", 5.768, 3.891, 15.349]], "upper_crystal": {"fills_the_heights_above_A": 15.685, "vectors_A": [[4.434, -6.3465, 0.0], [5.3539, 6.3465, 0.0], [-1.111, -4.4471, 1.3924]], "atoms_A": [["Cu", 6.331, 6.114, 14.645], ["Cu", 5.776, 3.887, 15.332], ["Al", 3.243, 8.679, 16.094], ["Al", 7.561, 5.121, 16.668], ["Al", 6.352, 7.963, 16.412], ["Al", 4.453, 5.837, 16.349]]}}, "run_times": ["r²SCAN relaxation of the bulk, in our DFT code (6 atoms): 52 s on 16 vCPUs (AMD EPYC).", "r²SCAN relaxation of the two strained crystals, in our DFT code (6 atoms): 33 s on one H100.", "search for the boundary's low forms, on the learned potentials NEP89, PET-MAD-XS and PET-MAD, 5 runs: 6,456 to 6,550 s each on 32 vCPUs (AMD EPYC, Intel Xeon).", "anneals by molecular dynamics, and relaxations with a learned potential, and not DFT, 3 runs (258 to 270 atoms): 327 to 598 s each on one shared H100.", "r²SCAN relaxation of a form of the boundary, in our DFT code, 16 runs (258 to 270 atoms): 26 to 36 s each on one H100.", "r²SCAN single points of the grains' perfect crystals, in our DFT code (6 atoms): 95 s on 16 vCPUs (Intel Xeon).", "r²SCAN single point of the bicrystal, in our DFT code, 2 runs (258 to 270 atoms): 102 to 200 s each on one H100.", "r²SCAN single points of the grains' perfect crystals, in our DFT code (6 atoms): 17 s on one H100.", "PBEsol relaxation of the bulk, in our DFT code (6 atoms): 36 s on 16 vCPUs (AMD EPYC).", "PBEsol single point of the bicrystal, in our DFT code (270 atoms): 74 s on one H100.", "PBEsol single points of the grains' perfect crystals, in our DFT code (6 atoms): 13 s on one H100.", "RPBE relaxation of the bulk, in our DFT code (6 atoms): 35 s on 16 vCPUs (AMD EPYC).", "RPBE single point of the bicrystal, in our DFT code (270 atoms): 57 s on one H100.", "RPBE single points of the grains' perfect crystals, in our DFT code (6 atoms): 13 s on one H100.", "r²SCAN transmission in our DFT code, 2 runs (386 to 392 atoms): 171 to 187 s each on one H100.", "PBEsol transmission in our DFT code (392 atoms): 129 s on one H100.", "LAK transmission in our DFT code (392 atoms): 213 s on one H100."]}